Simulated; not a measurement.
{"formula": "LaScTiIr2", "space_group": "I-4m2", "property": "relaxed structure and formation energy", "method": {"name": "r²SCAN", "program": "dft", "known_error": "On alloys and other crystals with few anions or none in our tests, it missed measured formation enthalpies by 0.05 eV per atom and volumes by 1.5% on average. Its competing phases and elements may have used any of our builds. Put on one zero, their energies agreed within 0.13 meV per atom in nine of ten, but about one magnetic run in fifty ended in another state."}, "notes": ["A learned potential took the relaxation's first steps, and DFT finished it. No distortion of lower symmetry was looked for, except any that an order of spins or orbitals brings, so the crystal may be unstable against one.", "The values with spin–orbit coupling rest on a further run, with no atom moved. All the others leave it out.", "The hull is built from a list of measured and predicted phases of these elements, in the same method. Most of those were relaxed by a learned potential and then loosely by DFT, which in a few left the potential's cell as it was.", "In our tests the cohesive energies of 22 transition metals missed by 0.4 eV per atom on average, and a compound carries its elements' errors in proportion.", "The states at the Fermi level are averaged over about 0.1 eV.", "Our list of phases has no other structure of this formula, so none was compared."], "structure": {"cell": {"a": 4.293, "c": 11.383}, "sites": [["La", "2a", 0, 0, 0], ["Sc", "2c", 0, 0.5, 0.25], ["Ti", "2d", 0, 0.5, 0.75], ["Ir", "4e", 0, 0, 0.3823]], "relaxed_in": "r²SCAN", "before_relaxation": {"source": "a calculated one from the Alexandria database", "space_group": "I-4m2", "cell": {"a": 4.302, "c": 11.446}, "sites": [["La", "2a", 0, 0, 0], ["Sc", "2c", 0, 0.5, 0.25], ["Ti", "2d", 0, 0.5, 0.75], ["Ir", "4e", 0, 0, 0.3824]]}}, "values": {"formation_energy_eV_per_atom": -0.848, "energy_above_hull_meV_per_atom": 52, "cohesive_energy_eV_per_atom": 6.23, "band_gap_eV": 0.0, "states_at_fermi_level_per_eV_per_atom": 0.78, "unenhanced_sommerfeld_coefficient_mJ_per_K2_per_mol_of_atoms": 1.84, "density_g_per_cm3": 9.75, "volume_Å3_per_atom": 20.98, "magnetic_order": "none", "formation_energy_with_spin_orbit_eV_per_atom": -0.847, "band_gap_with_spin_orbit_eV": 0.0, "states_at_fermi_level_with_spin_orbit_per_eV_per_atom": 0.67, "dimensions_of_bonding": 3, "is_polar": false, "nearest_neighbours_Å": {"Sc–Ir": 2.62, "Ti–Ir": 2.62, "La–Ir": 3.32}, "neighbours": {"La": "8 Ir at 3.32 Å, 4 Sc at 3.56 Å and 4 Ti at 3.56 Å", "Sc": "4 Ir at 2.62 Å, 4 Ti at 3.04 Å and 4 La at 3.56 Å [distorted cuboctahedron]", "Ti": "4 Ir at 2.62 Å, 4 Sc at 3.04 Å and 4 La at 3.56 Å [distorted cuboctahedron]", "Ir": "2 Sc at 2.62 Å, 2 Ti at 2.62 Å, 1 Ir at 2.68 Å and 4 La at 3.32 Å"}, "lowest_mixture_of_other_formulas": [{"formula": "LaTi2Ir2", "space_group": "I4/mmm", "share_of_atoms": 0.364, "formation_energy_eV_per_atom": -0.876, "structure_is_from": "OQMD"}, {"formula": "ScIr", "space_group": "Pm-3m", "share_of_atoms": 0.291, "formation_energy_eV_per_atom": -1.122, "structure_is_from": "the Materials Project"}, {"formula": "La7Ir3", "space_group": "P6_3mc", "share_of_atoms": 0.182, "formation_energy_eV_per_atom": -0.635, "structure_is_from": "the Materials Project"}, {"formula": "ScTiIr", "space_group": "Pnma", "share_of_atoms": 0.164, "formation_energy_eV_per_atom": -0.855, "structure_is_by_analogy": true}], "energy_above_that_mixture_meV_per_atom": 52}, "notes_on_the_results": {"notes": ["The formation energy is relative to double hcp La, hcp Sc (ferromagnetic in r²SCAN, unlike the real metal; the moments lower that metal by about 40 meV per Sc atom), ω-Ti (lower in r²SCAN than its usual form) and fcc Ir.", "No lower state came from starting with parallel or opposed spins."]}, "run_times": {"relaxation_and_ground_state": ["The learned potential PET-MAD, first guess at the structure, which DFT may not use (5 atoms): 10 s on 4 vCPUs (Intel Xeon).", "r²SCAN single point, 14 runs: from 6 s (5 atoms, 288 k-points, light settings) to 28 s (10 atoms, 144 k-points, spin-polarised, light settings) on 4 vCPUs (AMD EPYC), summing to 2.6 min.", "r²SCAN single point (10 atoms, 144 k-points, spin-polarised, light settings): 16 s on 16 vCPUs (AMD EPYC).", "r²SCAN relaxation (5 atoms, 400 k-points, 5 steps): 16 s on 4 vCPUs (AMD EPYC).", "r²SCAN single point with band energies (5 atoms, 512 k-points, bands at 184 k-points): 17 s on 4 vCPUs (AMD EPYC).", "r²SCAN single point with density of states (5 atoms, 243 k-points, 1,944-point k-mesh for the density of states): 13 s on 4 vCPUs (AMD EPYC).", "r²SCAN+SOC single point with density of states (5 atoms, 243 k-points, 1,944-point k-mesh for the density of states): 16 s on 16 vCPUs (AMD EPYC).", "Together these used 23 vCPU-minutes."]}}